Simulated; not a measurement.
{"formula": "MnCr2Se4", "space_group": "C2/m", "property": "magnetic ground state among collinear orders", "method": {"name": "r²SCAN", "program": "dft", "known_error": "On insulators without a U in our tests, it told rightly whether a magnet has a net moment or is an antiferromagnet in 124 of 135, missed measured ordered moments by 0.4 μB on average, and gave an order to 9 of 22 that really have none."}, "notes": ["The moments are spins alone, and a site's is that within a sphere whose radius is about 0.4 of its atom's shortest bond.", "A label such as Se2 counts that element's sites, in the structure's order.", "A real form can lie above another if it is made at high pressure or temperature. DFT can also misrank two forms, as r²SCAN puts rutile above anatase, and hcp Co above bcc."], "caution": "Some of these results are doubtful; see the notes after them.", "values": {"magnetic_order": "antiferromagnetic", "kind_of_order_is_decided_in_this_method": true, "net_moment_μB_per_formula_unit": 0.0, "site_moments_μB": {"Mn": [4.3, -4.3], "Cr": [2.82, -2.82], "Se2": [0.09, -0.09]}, "list_of_orders": [{"order": "spins opposed in half of the Cr–Mn pairs at 3.15 Å, none of the Cr–Cr pairs at 3.58 Å, none at 3.84 Å, half of the Cr–Mn pairs at 4.68 Å, half at 4.86 Å and all of the Cr–Cr pairs at 5.91 Å", "energy_meV_per_magnetic_atom": -4.1}, {"order": "spins opposed in all of the Cr–Mn pairs at 3.15 Å, half of the Cr–Cr pairs at 3.58 Å, half at 3.84 Å, half of the Cr–Mn pairs at 4.68 Å, none at 4.86 Å and all of the Cr–Cr pairs at 5.91 Å", "energy_meV_per_magnetic_atom": -1.2}, {"order": "parallel spins", "energy_meV_per_magnetic_atom": 0}, {"order": "the ground state's order (spins opposed in all of the Cr–Mn pairs at 3.15 Å, all of the Cr–Cr pairs at 3.58 Å, none at 3.84 Å, none of the Cr–Mn pairs at 4.68 Å, all at 4.86 Å and all of the Cr–Cr pairs at 5.91 Å)", "energy_meV_per_magnetic_atom": 2.8}, {"order": "Cr opposed to Mn (spins opposed in all of the Cr–Mn pairs at 3.15 Å, none of the Cr–Cr pairs at 3.58 Å, none at 3.84 Å, all of the Cr–Mn pairs at 4.68 Å, all at 4.86 Å and none of the Cr–Cr pairs at 5.91 Å)", "energy_meV_per_magnetic_atom": 8.2}]}, "structure": {"cell": {"a": 13.662, "b": 3.695, "c": 6.318, "beta": 117.29}, "sites": [["Mn", "2a", 0, 0, 0], ["Cr", "4i", 0.2552, 0, 0.271], ["Se", "4i", 0.1285, 0, 0.462], ["Se", "4i", 0.3618, 0, 0.0253]], "relaxed_in": "r²SCAN", "starting_structure": "a calculated one from the Materials Project"}, "ground_state": {"method": "r²SCAN", "program": "dft", "energy_above_hull_meV_per_atom": 27}, "notes_on_the_results": {"notes": ["By their coarse meshes of k-points, the list's energies can be several meV off.", "The crystal lies 27 meV per atom above another structure of this formula, one built by analogy with a form of MnCr₂S₄, in space group Fd-3m.", "Spins are opposed in all of the Cr–Mn pairs at 3.10 Å and in all of the Cr–Cr pairs at 3.49 Å. The spins form alternating (001) layers, 1.5 to 2.6 Å apart.", "This is the lowest state found from 14 collinear starts. The list's distances and energies, per Mn or Cr atom, are from rougher runs with fewer k-points, on the structure relaxed from parallel spins. With the two compared states relaxed and with the full k-points, this state lies 7.7 meV per Mn or Cr atom below parallel spins. The list leaves out further states, from +1.5 up.", "By our own fit to the orders' energies, the couplings compete. So a non-collinear order, which this search leaves out, is likely to be lower.", "This order ends lower than in the list, after a relaxation that strains the crystal by up to 1.5% and shifts atoms by up to 0.05 Å.", "Without a U, the gap in r²SCAN of a compound with moments on an open d shell can be several times too narrow."]}}